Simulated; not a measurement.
{"formula": "Fe15Ir", "space_group": "Pm-3m", "property": "magnetic moments under pressure", "method": {"name": "r²SCAN, from cells of slightly less and more volume with the shape and atoms relaxed, at 0 K", "program": "dft", "known_error": "In our tests of r²SCAN on three strongly magnetic metals, the net moment's fall with pressure was within 12% of the measured one in two of them, but three times too small in YFe₂, and in 29 crystals whose d ln m/d ln V was 1 or more, another meta-GGA found no magnetic order in half, and typically differed by a factor of two in the rest."}, "notes": ["The values leave out spin–orbit coupling.", "The remaining notes are on the crystal's structure and ground state.", "r²SCAN can give a metal moments that are too large, or that the real one lacks, and can choose the wrong order."], "caution": "Some of these results are doubtful; see the notes after them.", "values": {"log_moment_slope_with_log_volume": 0.52, "hydrostatic_bulk_modulus_GPa": 191}, "structure": {"cell": {"a": 5.762}, "sites": [["Fe", "1a", 0, 0, 0], ["Fe", "3c", 0, 0.5, 0.5], ["Fe", "3d", 0.5, 0, 0], ["Fe", "8g", 0.2468, 0.2468, 0.2468], ["Ir", "1b", 0.5, 0.5, 0.5]], "relaxed_in": "r²SCAN", "starting_structure": "a calculated one, made by putting other elements into a structure from the Materials Project or the Crystallography Open Database and relaxing it with the learned potential PET-OMat"}, "ground_state": {"method": "r²SCAN", "program": "dft", "energy_above_hull_meV_per_atom": 0, "magnetic_order": "ferromagnetic"}, "notes_on_the_results": {"notes": ["With 2% less and more volume (steps of 0.02 in ln V), and the shape and atoms relaxed, in the same magnetic order, the pressure changes by +3.94 and −3.69 GPa, which is a bulk modulus of 191 GPa.", "The integral of the spin density's size, which is 2.86 μB per atom, changes by −1.11% when squeezed and by +0.97% when stretched, so d ln m/d ln V is 0.52. The net moment changes by −0.352 and +0.291 μB per formula unit.", "Its elastic constants didn't settle whether the structure is mechanically stable, and these results are for it with its symmetry kept."]}, "run_times": {"this_property": ["r²SCAN relaxation in a fixed cell, 3 runs (16 atoms, 500 k-points, spin-polarised): from 16 s (1 step) to 26 s (3 steps) on 16 vCPUs (AMD EPYC), summing to 62 s."]}}